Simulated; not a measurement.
{"formula": "K2AgCuCl6", "space_group": "C2/m", "property": "orbital make-up of the electronic states", "method": {"name": "r²SCAN+U+rVV10 (U = 3 eV on Cu), with Löwdin's projections of the states", "program": "our DFT code", "known_error": "In our tests on eleven compounds of Cr to Ni, VASP's U, which acts on other orbitals than our DFT code's, gave the d states 1 to 9 points more of the valence edge, in one made the lowest empty state another band's, and moved the d states' centre up by up to 0.4 eV and the anion's p down by up to 0.6 in the five where those were compared, while another choice of orbitals often changes a share by 10 to 60% of itself."}, "notes": ["Our DFT code projects the states on free atoms' orbitals, made orthogonal by Löwdin's method, and our own script averages over energy, so counts and shares are approximate.", "A shell's centre is the mean energy of the middle 80% of its filled states, over all its element's atoms, and its marks are the means around their 10% and 90% points. Its count includes its share of the bonds, so a formally empty shell has one too.", "Energies are from the Fermi level, and states are counted down to −12 eV, or −17 for K 3p and Cl 3p. A shell may have gaps between its marks, so its centre is a mean and needn't be a level. Weight in a distant band can pull a mark far out, and the centre too.", "The U lowers the filled states of the shell that it acts on and raises the empty ones, so these figures depend on its size.", "Densities of states are of both spins, and are converged to about 5%, except beside narrow peaks and in dips. Those at the Fermi level are averaged over about 0.1 eV, so beside a steep edge they take in its tail.", "The empty d shell of K isn't projected on, though those of Ca, Sr and Ba are. So the other atoms' figures take in part of that weight, and can read up to about a fifth higher than they would beside one of those three.", "The rest of the states lies in shells that aren't named, such as most elements' outer s, or in no orbital, as between the atoms. Most metals' empty p shells aren't projected on, so their neighbours' counts and shares take in part of that weight.", "The remaining notes are on the crystal's structure and ground state.", "r²SCAN+U+rVV10 can choose the wrong magnetic order, or give one to a crystal that really has none."], "caution": "The crystal's structure or ground state is in some doubt; see the notes after the results.", "structure": {"cell": {"a": 9.515, "b": 10.094, "c": 6.808, "beta": 132.99}, "sites": [["K", "4g", 0, 0.2529, 0], ["Ag", "2c", 0, 0, 0.5], ["Cu", "2d", 0, 0.5, 0.5], ["Cl", "4h", 0, 0.2746, 0.5], ["Cl", "4i", 0.1968, 0, 0.979], ["Cl", "4i", 0.3019, 0, 0.5854]], "relaxed_in": "r²SCAN+U+rVV10 (U = 3 eV on Cu)", "starting_structure": "a calculated one from the Alexandria database"}, "values": {"filled_shells": {"K 3p": {"electrons_per_atom": 6.0, "centre_eV": -12.35, "lower_mark_eV": -12.4, "upper_mark_eV": -12.3}, "Ag 4d": {"electrons_per_atom": 9.5, "centre_eV": -3.58, "lower_mark_eV": -5.1, "upper_mark_eV": -1.5}, "Cu 3d": {"electrons_per_atom": 9.4, "centre_eV": -3.64, "lower_mark_eV": -4.9, "upper_mark_eV": -1.8}, "Cl 3p": {"electrons_per_atom": 5.6, "centre_eV": -2.44, "lower_mark_eV": -4.8, "upper_mark_eV": -1.2}}, "states_at_the_fermi_level_per_eV_per_atom": 0.13, "mean_states_per_eV_per_atom_in_ranges_from_the_fermi_level": {"−1.5 to 0 eV": 0.68, "−0.3 to 0 eV": 0.13, "0 to 0.3 eV": 0.19, "0 to 1.5 eV": 0.13}, "shares_at_the_fermi_level_percent": {"Cl 3p": 64, "Ag 4d": 25, "Cu 3d": 8, "the rest": 4}, "states_at_the_fermi_level_per_eV_per_atom_of_its_element": {"Ag 4d": 0.33, "Cu 3d": 0.099, "Cl 3p": 0.14}}, "ground_state": {"method": "r²SCAN+U+rVV10", "program": "our DFT code", "energy_above_hull_meV_per_atom": 21, "magnetic_order": "antiferromagnetic"}, "notes_on_the_results": {"notes": ["Within 1.5 eV of the Fermi level the density of states, per eV and atom and averaged over about 0.1 eV, is highest (1.91) at −1.40 eV. It stays above half of that from −2.58 to −1.07 eV, which reaches beyond those 1.5 eV. Within 1.5 eV of the Fermi level it is lowest (0.000) at the upper end of that range.", "The remaining notes are on the crystal's structure and ground state.", "Against the structure on which the magnetic orders were first compared, the lowest one's relaxation strains the crystal by up to 2.6% and shifts atoms by up to 0.10 Å.", "The electrons with a U may settle in several states, and this is the lowest that a search found in this cell.", "The crystal comes out as a metal with its U, which suits insulators: a U favours moments, and an order of charges or orbitals that would open a gap can be missed."]}, "run_times": {"this_property": ["Our DFT code, r²SCAN+U+rVV10 single point with density of states (20 atoms, 100 k-points, 700-point k-mesh for the density of states, spin-polarised): 3.0 min on 16 vCPUs (Intel Xeon)."]}}